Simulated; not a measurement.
{"formula": "La2Pt2Cu", "space_group": "C2/m", "property": "plasma frequency and Fermi velocity", "method": {"name": "r²SCAN", "program": "The DFT code and BoltzTraP2 26.3.1", "known_error": "In our tests on 28 metals, its plasma frequencies missed the measured ones by 13% in the median and were mostly too high, most of all in the magnets Fe and FeSn, at 1.7 and 2.6 times the measured."}, "notes": ["BoltzTraP2 interpolated the bands from 15594 irreducible k-points. The sums over the Fermi surface are at 300 K, without spin–orbit coupling. The plasma frequency is Drude's, unscreened. All electrons are taken to have one mean free path λ, which isn't calculated. Correlations that make electrons heavier are left out."], "structure": {"cell": {"a": 11.114, "b": 4.265, "c": 11.093, "beta": 118.05}, "sites": [["La", "4i", 0.0892, 0, 0.3997], ["La", "4i", 0.3098, 0, 0.8574], ["Pt", "4i", 0.0565, 0, 0.9143], ["Pt", "4i", 0.3528, 0, 0.3847], ["Cu", "4i", 0.41, 0, 0.1847]], "relaxed_in": "r²SCAN", "starting_structure": "a calculated one from the Alexandria database"}, "values": {"plasma_frequency_eV": 2.93, "rms_fermi_velocity_1e5_m_per_s": 3.76, "resistivity_times_mean_free_path_1e-16_ohm_m2": 23.5, "lowest_plasma_frequency_eV": 2.51, "highest_plasma_frequency_eV": 3.14, "resistivity_times_mean_free_path_along_best_axis_1e-16_ohm_m2": 20.6, "resistivity_times_mean_free_path_along_worst_axis_1e-16_ohm_m2": 30.6}, "ground_state": {"method": "r²SCAN", "program": "dft", "energy_above_hull_meV_per_atom": 64, "magnetic_order": "none"}, "notes_on_the_results": {"notes": ["The plasma frequency is 3.14 eV at 5° from c, 3.09 along b and 2.51 at 5° from the normal to the bc plane, with a root mean square of 2.93. On their own k-mesh, these sums have 0.54 states per eV and atom at the Fermi level.", "The resistivity times λ is 20.6 × 10⁻¹⁶ Ω m² along b, 21.5 at 11° from c and 30.6 at 11° from the normal to the bc plane, with a harmonic mean of 23.5."]}, "run_times": {"this_property": ["r²SCAN single point with band energies, 32 runs (10 atoms, 240 k-points): from 10 s (bands at 112 k-points) to 51 s (bands at 975 k-points) on 16 vCPUs (AMD EPYC), summing to 20 min.", "BoltzTraP2, band interpolation and Boltzmann transport, 4 runs (10 atoms, 7 bands): from 3 s (112 irreducible k-points) to 17 s (2,017 irreducible k-points) on 4 vCPUs (AMD EPYC), summing to 28 s.", "BoltzTraP2, band interpolation and Boltzmann transport, 2 runs (10 atoms, 7 bands): 1.9 min (5,514 irreducible k-points) and 10 min (15,594 irreducible k-points) on 32 vCPUs (AMD EPYC).", "Together these used 12 vCPU-hours."]}}